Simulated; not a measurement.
{"formula": "MgCd2O3", "space_group": "Cmc2_1", "property": "quasiparticle band gap", "method": {"name": "G₀W₀ from r²SCAN with the DFT code's correction for the incomplete basis, without phonons or spin–orbit coupling, but for the values that name the coupling", "program": "The DFT code, with the basis correction from", "known_error": "In our tests on 12 compounds of Cd, G₀W₀ from r²SCAN with the basis correction and the self-energy's diagonal alone missed 12 measured band gaps by 0.1 eV on average (by 4% in the median) and by 0.3 at worst, and was too wide in 5 and too narrow in 7. Spin–orbit coupling was included in those tests. No compound in those tests contains O, or has a measured gap over 2.58 eV, so the error may be larger here."}, "notes": ["For the gap with spin–orbit coupling, each band edge is moved as the coupling moves it in r²SCAN.", "Excitons absorb light below this gap: by some tens of meV in a covalent semiconductor, by up to several tenths of an eV in an oxide, and by 1 to 4 eV where molecular ions or separate groups, such as NO₂⁻ or VO₄³⁻, hold them."], "structure": {"cell": {"a": 10.557, "b": 6.084, "c": 5.445}, "sites": [["Mg", "4a", 0, 0.1609, 0], ["Cd", "8b", 0.1628, 0.3277, 0.4904], ["O", "4a", 0, 0.1365, 0.3602], ["O", "8b", 0.1534, 0.3209, 0.9004]], "relaxed_in": "r²SCAN", "starting_structure": "a calculated one from the Alexandria database"}, "values": {"band_gap_eV": 2.67, "gap_type": "direct", "valence_top_at": "Γ", "conduction_bottom_at": "Γ", "least_direct_gap_eV": 2.67, "numerical_error_eV": 0.25, "quasiparticle_weight_at_valence_top": 0.73, "quasiparticle_weight_at_conduction_bottom": 0.81, "gap_between_the_same_states_in_r²SCAN_eV": 1.3, "gap_between_the_same_states_with_bare_exchange_eV": 9.3, "band_gap_with_spin_orbit_eV": 2.66, "least_direct_gap_with_spin_orbit_eV": 2.66}, "ground_state": {"method": "r²SCAN", "program": "dft", "energy_above_hull_meV_per_atom": 85, "band_gap_eV": 1.3, "magnetic_order": "none"}, "notes_on_the_results": {"notes": ["On 90 k-points, with the screening and the empty bands cut off at 100 eV, G₀W₀'s gap is an unconverged 2.03 eV between the final edge states. Extrapolating the mesh, from 48 and 90 points, changes that by +0.02 eV. The DFT code's own correction for the incomplete basis, taken from two further runs on that finer mesh, one without it and one with it and with the program's own choice of bands and screening cutoff, changes it by +0.63 eV. The numerical error is about ±0.25 eV, mostly from the basis. The basis's share of that error isn't measured for this crystal, but is taken as 40% of the correction, and at least 0.25 eV.", "G₀W₀ more than doubles r²SCAN's gap, so it depends more than usual on that start. In our tests on 14 such crystals (with an extrapolated basis), a start from HSE06 gave 0.1 to 1.3 eV more, with a median of 0.45.", "The compact d levels of Cd converge very slowly with the basis in GW, so where they form a band edge, the gap rests on the DFT code's correction for that basis, and may be off by a few tenths of an eV. Its accuracy isn't established for Cd, where the error may be larger.", "Spin–orbit coupling changes r²SCAN's gap by under 0.02 eV.", "As is usual, this G₀W₀ takes only the self-energy's diagonal, and linearises the quasiparticle equation. The weights Z are from the runs without the basis correction.", "The DFT code gives the quasiparticle levels and their correction for the basis, and our own scripts extrapolate them in k-points and interpolate them onto a denser mesh of k-points."]}, "run_times": {"this_property": ["G₀W₀@r²SCAN quasiparticle energies with their ground state, 2 runs (12 atoms, 465 bands, 100 eV screening cutoff): 32 s (48 k-points) and 60 s (90 k-points) on 16 vCPUs (AMD EPYC).", "r²SCAN single point with band energies (12 atoms, 72 k-points, bands at 33 k-points): 11 s on 4 vCPUs (AMD EPYC).", "G₀W₀@r²SCAN quasiparticle energies without the basis correction, with their ground state (12 atoms, 90 k-points, 465 bands, 100 eV screening cutoff): 2.9 min on 4 vCPUs (Intel Xeon).", "G₀W₀@r²SCAN quasiparticle energies with the basis correction, with their ground state (12 atoms, 90 k-points, 313 bands, 100 eV screening cutoff): 3.1 min on 4 vCPUs (Intel Xeon).", "r²SCAN+SOC single point with band energies (12 atoms, 72 k-points, with a search for the band edges over many further k-points): 13 s on 16 vCPUs (AMD EPYC).", "Together these used 52 vCPU-minutes."]}}